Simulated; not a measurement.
{"formula": "KNiBr3", "space_group": "Pnma", "property": "magnetic ground state among collinear orders", "method": {"name": "r²SCAN+U+rVV10 (U = 2.4 eV on Ni)", "program": "dft", "known_error": "On oxides and halides with a U in our tests, it told rightly whether a magnet has a net moment or is an antiferromagnet in 158 of 184, missed measured ordered moments by 0.3 μB on average, and gave an order to 10 of 11 that really have none. Its competing phases and elements may have used any of our builds. Put on one zero, their energies agreed within 0.13 meV per atom in nine of ten, but about one magnetic run in fifty ended in another state."}, "notes": ["The moments are spins alone, and a site's is that within a sphere whose radius is about 0.4 of its atom's shortest bond.", "A label such as Br1 counts that element's sites, in the structure's order.", "In our tests on five chlorides and bromides, the gap in r²SCAN with a U was up to 1.5 eV too narrow."], "caution": "Some of these results are doubtful; see the notes after them.", "structure": {"cell": {"a": 9.067, "b": 3.865, "c": 14.814}, "sites": [["K", "4c", 0.0629, 0.25, 0.1733], ["Ni", "4c", 0.3427, 0.25, 0.9468], ["Br", "4c", 0.2252, 0.25, 0.7949], ["Br", "4c", 0.3237, 0.25, 0.5032], ["Br", "4c", 0.4775, 0.25, 0.0994]], "relaxed_in": "r²SCAN+U+rVV10 (U = 2.4 eV on Ni)", "starting_structure": "a guess, made by putting other elements into another crystal's structure, and relaxing or resizing it with learned potentials"}, "values": {"magnetic_order": "antiferromagnetic", "kind_of_order_is_decided_in_this_method": true, "net_moment_μB_per_formula_unit": 0.0, "site_moments_μB": {"Ni": [1.64, -1.64], "Br1": [0.04, -0.04], "Br2": [0.09, -0.09], "Br3": [0.12, -0.12]}, "list_of_orders": [{"order": "the ground state's order (spins opposed in none of the Ni–Ni pairs at 3.79 Å, none at 6.65 Å, all at 6.70 Å and half at 7.39 Å)", "energy_meV_per_magnetic_atom": -1.6}, {"order": "spins opposed in none of the Ni–Ni pairs at 3.79 Å, none at 6.65 Å, none at 6.70 Å and all at 7.39 Å", "energy_meV_per_magnetic_atom": -1.4}, {"order": "parallel spins", "energy_meV_per_magnetic_atom": 0}, {"order": "spins opposed in half of the Ni–Ni pairs at 3.79 Å, half at 6.65 Å, half at 6.70 Å and half at 7.39 Å", "energy_meV_per_magnetic_atom": 1.0}, {"order": "spins opposed in all of the Ni–Ni pairs at 3.79 Å, all at 6.65 Å, all at 6.70 Å and all at 7.39 Å", "energy_meV_per_magnetic_atom": 1.9}]}, "ground_state": {"method": "r²SCAN+U+rVV10", "program": "dft", "energy_above_hull_meV_per_atom": 4}, "notes_on_the_results": {"notes": ["By their coarse meshes of k-points, the list's energies can be several meV off.", "Spins are parallel out to 6.65 Å, and opposed in all of the Ni–Ni pairs at 6.70 Å and in half at 7.39 Å. The spins form (102) layers 1.4 to 3.0 Å apart, three up and three down.", "This is the lowest state found from 11 collinear starts. The list's distances and energies, per Ni, are from rougher runs with fewer k-points, on the structure relaxed from parallel spins. With the full k-points, and relaxed only where that promised a gain, this state lies 1.6 meV per Ni below parallel spins. Relaxing this order promised next to no gain, so its structure is the one to which the parallel start relaxed. The list leaves out further states, from +3.4 up."]}}